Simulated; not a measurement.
{"formula": "Ti3Pt", "space_group": "Pm-3n", "property": "vacancy", "of": {"defect": "Ti vacancy", "charge": 0}, "method": {"name": "r²SCAN supercell, relaxed in a fixed cell", "program": "dft", "known_error": "In 25 pure metals the vacancy's energy was 0.3 eV from the measured one on average and up to 1.1 eV off; no alloy or metallic compound was checked, and of magnetic compounds only two oxides, whose O vacancies were 0.3 and 0.9 eV too high."}, "notes": ["The values leave out spin–orbit coupling."], "caution": "The crystal's structure or ground state is in some doubt; see the notes after the results.", "values": {"formation_energy_with_its_atom_put_in_its_element_eV": null, "element_as": null, "change_of_net_moment_muB": null}, "structure": {"cell": {"a": 5.034}, "sites": [["Ti", "6c", 0.25, 0, 0.5], ["Pt", "2a", 0, 0, 0]], "relaxed_in": "r²SCAN", "starting_structure": "a measured one from the Crystallography Open Database"}, "ground_state": {"method": "r²SCAN", "program": "dft", "energy_above_hull_meV_per_atom": 0, "magnetic_order": "ferrimagnetic", "kind_of_order_is_decided_in_this_method": false}, "notes_on_the_results": {"notes": ["Its energy isn't settled. It changes the moments of atoms over 5.0 Å away by up to 0.7 μB, so the supercell has left the crystal's magnetic state. In a supercell of 64 atoms that repeats every 10.1 Å, the calculation gave 2.59 eV for the vacancy on Ti, against ω-Ti (space group P6/mmm, lower in r²SCAN than its usual form). The cell's net moment changed by −3.72 μB. A lone vacancy's energy in this crystal may be very different, so nothing here counts as a value. A learned potential (PET-OMat) gave DFT its first guess.", "The remaining notes are on the crystal's structure and ground state.", "The magnetic order is undecided, since the lowest states are too close to rank with confidence. DFT often gives a metal weak moments that the real one lacks, so this one's may not be real."]}, "run_times": {"this_property": ["The learned potential PET-OMat, relaxations of a supercell with a vacancy (63 atoms, 2 defect positions): 26 s on 16 vCPUs (Intel Xeon).", "r²SCAN relaxation in a fixed cell, 4 runs (3×3×3 k-mesh, spin-polarised): from 13 min (63 atoms, 4 steps) to 36 min (63 atoms, 6 steps) on 16 vCPUs (AMD EPYC), summing to 86 min.", "r²SCAN single point, 5 runs (spin-polarised): from 17 s (8 atoms, 1,024 k-points) to 2.4 h (63 atoms, 128 k-points) on 16 vCPUs (AMD EPYC), summing to 3.0 h.", "r²SCAN single point (8 atoms, 6×6×6 k-mesh, spin-polarised): 29 s on 4 vCPUs (AMD EPYC).", "Together these used 71 vCPU-hours.", "Its runs, timed or not, include those on the perfect crystal, but not any shared ones behind its element's energy."]}}